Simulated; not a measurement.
{"formula": "C4H5N3I2", "space_group": "P-1", "property": "relaxed structure and formation energy", "method": {"name": "r²SCAN+rVV10", "program": "dft", "known_error": "On molecular and organic crystals with hydrogen in our tests, none with a Hubbard U, it put 14 formation energies 0.1 eV per atom below their measured enthalpies, and made volumes 5% too small, on average. Its competing phases and elements may have used any of our builds. Put on one zero, their energies agreed within 0.13 meV per atom in nine of ten, but about one magnetic run in fifty ended in another state."}, "notes": ["The values with spin–orbit coupling rest on a further run, with no atom moved. All the others leave it out.", "The hull is built from a list of measured and predicted phases of these elements, in the same method. Most of those were relaxed by a learned potential and then loosely by DFT, which in a few left the potential's cell as it was.", "The formation energy leaves out zero-point energy, which matters with so much hydrogen.", "The cohesive energy is relative to free atoms, and not to free molecules.", "An organic compound can lie far above the hull and still keep, since its bonds change only over high barriers.", "A label such as C1 counts that element's sites, in the structure's order.", "The formation energy is relative to graphite, H₂ molecules, N₂ molecules and solid I₂.", "Our list of phases has no other structure of this formula, so none was compared.", "In a crystal of molecules, the gap in r²SCAN+rVV10 was typically 35 to 45% narrower than by G₀W₀ in our tests."], "values": {"formation_energy_eV_per_atom": 0.113, "energy_above_hull_meV_per_atom": 389, "cohesive_energy_eV_per_atom": 4.16, "band_gap_eV": 3.76, "gap_is_direct": false, "least_direct_gap_eV": 3.79, "density_g_per_cm3": 2.99, "volume_Å3_per_atom": 13.82, "magnetic_order": "none", "formation_energy_with_spin_orbit_eV_per_atom": 0.116, "band_gap_with_spin_orbit_eV": 3.72, "least_direct_gap_with_spin_orbit_eV": 3.73, "dimensions_of_bonding": 0, "is_polar": false, "nearest_neighbours_Å": {"C–H": 1.09, "N–N": 1.31, "C–N": 1.35, "C–I": 2.06}, "neighbours": {"C1 and C2": "1 N at 1.35 Å, 1 C at 1.39 Å (N–C–C 104 to 109°) and 1 I at 2.06 to 2.07 Å", "C3": "2 H at 1.09 Å (108° apart), 1 N at 1.46 Å and 1 C at 1.52 Å (N–C–C 110°)", "C4": "3 H at 1.09 Å and 1 C at 1.52 Å", "H1, H2, H3, H4 and H5": "1 C at 1.09 Å", "N1": "1 N at 1.34 Å and 2 C at 1.35 and 1.46 Å", "N2": "2 N at 1.31 and 1.34 Å (108° apart)", "N3": "1 N at 1.31 Å and 1 C at 1.35 Å (N–N–C 109°)", "I1 and I2": "1 C at 2.06 to 2.07 Å"}, "lowest_mixture_of_other_formulas": [{"formula": "NH4I", "space_group": "P4/nmm", "share_of_atoms": 0.375, "formation_energy_eV_per_atom": -0.499, "structure_is_from": "the Materials Project"}, {"formula": "C", "share_of_atoms": 0.286}, {"formula": "NH4I3", "space_group": "Pnma", "share_of_atoms": 0.214, "formation_energy_eV_per_atom": -0.387, "structure_is_from": "the Materials Project"}, {"formula": "N2", "space_group": "P4_2/mnm", "share_of_atoms": 0.125, "formation_energy_eV_per_atom": -0.047, "structure_is_from": "the Materials Project"}], "energy_above_that_mixture_meV_per_atom": 389}, "measured": ["Measured at 150 K: a = 7.274 Å, b = 7.508 Å, c = 7.980 Å, α = 84.24°, β = 83.37° and γ = 68.17° (Chand et al., Dalton transactions, 2016; COD 7039323). The relaxed volume is 3.5% smaller. In the measured cell, the relaxed fractional coordinates put every atom but H within 0.17 Å of its measured place, and every H within 0.30 Å. A measured place of H is often rough, above all where it was found with X-rays, which hardly see H and put it too near the atom that it is bonded to.", "Measured: volume 14.32 Å³/atom (150 K, diffraction)."], "structure": {"cell": {"a": 7.202, "b": 7.403, "c": 7.956, "alpha": 82.43, "beta": 81.03, "gamma": 67.89}, "sites": [["C", "2i", 0.0866, 0.064, 0.2745], ["C", "2i", 0.1092, 0.8005, 0.7209], ["C", "2i", 0.2432, 0.4337, 0.7048], ["C", "2i", 0.2707, 0.3434, 0.886], ["H", "2i", 0.131, 0.3284, 0.9495], ["H", "2i", 0.194, 0.3498, 0.6306], ["H", "2i", 0.3138, 0.4331, 0.9595], ["H", "2i", 0.3816, 0.4475, 0.6372], ["H", "2i", 0.389, 0.1986, 0.8853], ["N", "2i", 0.0886, 0.6295, 0.7055], ["N", "2i", 0.105, 0.3442, 0.2992], ["N", "2i", 0.212, 0.1572, 0.2874], ["I", "2i", 0.1731, 0.7672, 0.2573], ["I", "2i", 0.3818, 0.8341, 0.7184]], "relaxed_in": "r²SCAN+rVV10", "before_relaxation": {"source": "a measured one from the Crystallography Open Database", "space_group": "P-1", "cell": {"a": 7.274, "b": 7.508, "c": 7.98, "alpha": 84.24, "beta": 83.37, "gamma": 68.17}, "sites": [["C", "2i", 0.0751, 0.0614, 0.2748], ["C", "2i", 0.1159, 0.8069, 0.7195], ["C", "2i", 0.2483, 0.4418, 0.7008], ["C", "2i", 0.2845, 0.3557, 0.8798], ["H", "2i", 0.1624, 0.343, 0.9359], ["H", "2i", 0.2039, 0.3597, 0.6383], ["H", "2i", 0.3236, 0.4398, 0.9426], ["H", "2i", 0.3735, 0.4474, 0.6415], ["H", "2i", 0.3908, 0.2286, 0.8765], ["N", "2i", 0.095, 0.6376, 0.7042], ["N", "2i", 0.0977, 0.3385, 0.2981], ["N", "2i", 0.2019, 0.1528, 0.286], ["I", "2i", 0.1621, 0.7685, 0.2547], ["I", "2i", 0.3869, 0.8383, 0.7175]]}}, "notes_on_the_results": {"notes": ["DFT reaches this structure both by itself and after a learned potential has taken the relaxation's first steps. No distortion of lower symmetry was looked for, except any that an order of spins or orbitals brings, so the crystal may be unstable against one.", "The strongest bonds, judged by their lengths, form separate C₄H₅N₃I₂ groups, and the shortest contact between those is H–H at 2.67 Å. Between atoms other than H it is N–I at 2.94 Å.", "No moments survive from a start with parallel spins.", "The band gap is indirect, from a point near k = (0.36, 0.59, 0.36) to the zone-boundary point k = (0.5, 0.5, 0). The least direct gap lies at the zone-boundary point k = (0.5, 0.5, 0.5). Here k is in the reciprocal axes of the conventional cell."]}, "run_times": {"relaxation_and_ground_state": ["The learned potential PET-MAD, first guess at the structure, which DFT may not use (28 atoms): 36 s on 4 vCPUs (AMD EPYC).", "r²SCAN+rVV10 single point, 3 runs (28 atoms): from 7 s (3×3×3 k-mesh) to 10 s (24 k-points, spin-polarised) on 16 vCPUs (AMD EPYC), summing to 26 s.", "r²SCAN+rVV10 relaxation, 5 runs (28 atoms): from 9 s (24 k-points, 2 steps) to 26 s (24 k-points, 14 steps) on 16 vCPUs (AMD EPYC), summing to 82 s.", "r²SCAN+rVV10 single point with band energies, 2 runs (28 atoms, 24 k-points): 11 s (bands at 46 k-points) and 14 s (bands at 106 k-points) on 16 vCPUs (AMD EPYC).", "r²SCAN+rVV10+SOC single point with band energies (28 atoms, 3×3×3 k-mesh, bands at 14 k-points): 17 s on 16 vCPUs (AMD EPYC).", "Together these used 42 vCPU-minutes."]}}